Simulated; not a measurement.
{"series": "Crystals in Imma with 4 Zn and 2 X in the primitive cell: Hall coefficients", "what_changes": "the element X, and at times its site or the structure's type", "about": "These values are gathered from the members' own records, and the series may have further members that aren't given here. A pair of members is compared in the methods that have both. The methods disagree on it if two put it in opposite orders, each by more than any stated margin, and it's otherwise too close to tell if one is within that margin. Signs are counted likewise. A percentage is null where the mean size is within the margin. Agreement between methods doesn't show that they're right.", "quantities": [{"quantity": "the mean weak-field Hall coefficient at 295 K, for equal mean free paths, in 1e-10 m³/C", "methods_and_checks": ["Plane-wave PAW DFT, on perfect crystals at zero pressure, some of which may really be disordered, or stable only at another pressure or temperature. The main method is r²SCAN. Every method takes the main one's 0 K lattice. The transport is semiclassical, and the scattering isn't calculated: all states are assumed to have equal paths. The mean is a third of the Hall tensor's trace, and is negative for electrons. Our Hall coefficients missed their lab check, which was fixed beforehand for equal paths. In 15 nonmagnetic compounds at room temperature, two of them silicides and none an aluminide, the main method's differed from the measured ones by a median 59%, with one sign wrong, and 5 of 14 elements' signs were wrong too. For equal times the compounds' differed by 57%, with no sign wrong. With the phonons' own scattering they differed by 39%, with no sign wrong, in the 14 that gave a value. Most of the measurements are of films or were read off figures, and three doubtful ones were left out. Other studies of three of our worst misses, which we looked for only afterwards, differ from those used by up to tenfold and lie nearer to ours, so these figures may overstate our errors up to twofold."], "members": [{"member": "CaZn2 (Imma)", "note": "In HSE06 the program warned of a possible lower state, with a gap or unpaired spins, though true metals can get that warning too. None was searched for. The mean Hall coefficient's sign depends on the scattering: r²SCAN's for equal paths is the opposite of that for equal times, and so may be wrong. In r²SCAN its bands' parts of the mean Hall coefficient for equal paths nearly cancel, so unequal scattering could change even its sign.", "r²SCAN": -0.223, "PBEsol": -0.336, "LAK": -0.302, "HSE06": -0.393}, {"member": "SrZn2 (Imma)", "note": "In HSE06 the program warned of a possible lower state, with a gap or unpaired spins, though true metals can get that warning too. None was searched for. The mean Hall coefficient's sign depends on the scattering: r²SCAN's for equal paths is the opposite of that for equal times, and so may be wrong. In r²SCAN its bands' parts of the mean Hall coefficient for equal paths nearly cancel, so unequal scattering could change even its sign.", "r²SCAN": -0.033, "PBEsol": 0.035, "LAK": -0.07, "HSE06": 0.146, "r²SCAN with spin–orbit coupling": -0.059}, {"member": "LaZn2 (Imma)", "note": "In HSE06 the program warned of a possible lower state, with a gap or unpaired spins, though true metals can get that warning too. None was searched for. In r²SCAN its bands' parts of the mean Hall coefficient for equal paths nearly cancel, so unequal scattering could change even its sign.", "r²SCAN": 0.897, "PBEsol": 0.792, "LAK": 0.865, "HSE06": 0.587, "r²SCAN with spin–orbit coupling": 0.786}, {"member": "LuZn2 (Imma)", "note": "In HSE06 the program warned of a possible lower state, with a gap or unpaired spins, though true metals can get that warning too. None was searched for. In r²SCAN its bands' parts of the mean Hall coefficient for equal paths nearly cancel, so unequal scattering could change even its sign.", "r²SCAN": 0.99, "PBEsol": 0.643, "LAK": 1.17, "HSE06": 1.26, "r²SCAN with spin–orbit coupling": 1.04}], "agreement": {"margin": 0.05, "all methods": {"on_each_member's_sign": {"agree": 3, "disagree": 1}, "on_each_pair's_order": {"agree": 5, "disagree": 1}}, "PBEsol against r²SCAN": {"on_each_member's_sign": {"agree": 3, "disagree": 0, "too_close_to_tell": 1}, "on_each_pair's_order": {"agree": 5, "disagree": 1}, "mean_difference": -0.124, "mean_absolute_difference_as_percent_of_the_mean_size": 29.5, "mean_absolute_difference_in_changes_between_members_as_percent_of_their_mean_size": 27.4}, "LAK against r²SCAN": {"on_each_member's_sign": {"agree": 3, "disagree": 0, "too_close_to_tell": 1}, "on_each_pair's_order": {"agree": 6, "disagree": 0}, "mean_difference": 0.008, "mean_absolute_difference_as_percent_of_the_mean_size": 15.3, "mean_absolute_difference_in_changes_between_members_as_percent_of_their_mean_size": 17.1}, "HSE06 against r²SCAN": {"on_each_member's_sign": {"agree": 3, "disagree": 0, "too_close_to_tell": 1}, "on_each_pair's_order": {"agree": 6, "disagree": 0}, "mean_difference": -0.00775, "mean_absolute_difference_as_percent_of_the_mean_size": 43.4, "mean_absolute_difference_in_changes_between_members_as_percent_of_their_mean_size": 45.7}, "r²SCAN with spin–orbit coupling against r²SCAN": {"on_each_member's_sign": {"agree": 2, "disagree": 0, "too_close_to_tell": 1}, "on_each_pair's_order": {"agree": 3, "disagree": 0}, "mean_difference": -0.029, "mean_absolute_difference_as_percent_of_the_mean_size": 9.7, "mean_absolute_difference_in_changes_between_members_as_percent_of_their_mean_size": 15.7}}}, {"quantity": "the mean weak-field Hall coefficient at 295 K, for equal relaxation times, in 1e-10 m³/C", "methods_and_checks": ["Plane-wave PAW DFT, on perfect crystals at zero pressure, some of which may really be disordered, or stable only at another pressure or temperature. The main method is r²SCAN. Every method takes the main one's 0 K lattice. The transport is semiclassical, and the scattering isn't calculated: all states are assumed to have equal times. The mean is a third of the Hall tensor's trace, and is negative for electrons. Our Hall coefficients missed their lab check, which was fixed beforehand for equal paths. In 15 nonmagnetic compounds at room temperature, two of them silicides and none an aluminide, the main method's differed from the measured ones by a median 59%, with one sign wrong, and 5 of 14 elements' signs were wrong too. For equal times the compounds' differed by 57%, with no sign wrong. With the phonons' own scattering they differed by 39%, with no sign wrong, in the 14 that gave a value. Most of the measurements are of films or were read off figures, and three doubtful ones were left out. Other studies of three of our worst misses, which we looked for only afterwards, differ from those used by up to tenfold and lie nearer to ours, so these figures may overstate our errors up to twofold."], "members": [{"member": "CaZn2 (Imma)", "note": "In HSE06 the program warned of a possible lower state, with a gap or unpaired spins, though true metals can get that warning too. None was searched for. The mean Hall coefficient's sign depends on the scattering: r²SCAN's for equal paths is the opposite of that for equal times, and so may be wrong. In r²SCAN its bands' parts of the mean Hall coefficient for equal paths nearly cancel, so unequal scattering could change even its sign.", "r²SCAN": 0.783, "PBEsol": 0.401, "LAK": 0.676, "HSE06": 0.463}, {"member": "SrZn2 (Imma)", "note": "In HSE06 the program warned of a possible lower state, with a gap or unpaired spins, though true metals can get that warning too. None was searched for. The mean Hall coefficient's sign depends on the scattering: r²SCAN's for equal paths is the opposite of that for equal times, and so may be wrong. In r²SCAN its bands' parts of the mean Hall coefficient for equal paths nearly cancel, so unequal scattering could change even its sign.", "r²SCAN": 2.17, "PBEsol": 1.11, "LAK": 1.96, "HSE06": 1.72, "r²SCAN with spin–orbit coupling": 2.34}, {"member": "LaZn2 (Imma)", "note": "In HSE06 the program warned of a possible lower state, with a gap or unpaired spins, though true metals can get that warning too. None was searched for. In r²SCAN its bands' parts of the mean Hall coefficient for equal paths nearly cancel, so unequal scattering could change even its sign.", "r²SCAN": 0.598, "PBEsol": -0.886, "LAK": 1.16, "HSE06": -1.25, "r²SCAN with spin–orbit coupling": 0.578}, {"member": "LuZn2 (Imma)", "note": "In HSE06 the program warned of a possible lower state, with a gap or unpaired spins, though true metals can get that warning too. None was searched for. In r²SCAN its bands' parts of the mean Hall coefficient for equal paths nearly cancel, so unequal scattering could change even its sign.", "r²SCAN": 2.05, "PBEsol": 1.6, "LAK": 2.14, "HSE06": 2.25, "r²SCAN with spin–orbit coupling": 2.08}], "agreement": {"margin": 0.05, "all methods": {"on_each_member's_sign": {"agree": 3, "disagree": 1}, "on_each_pair's_order": {"agree": 4, "disagree": 2}}, "PBEsol against r²SCAN": {"on_each_member's_sign": {"agree": 3, "disagree": 1}, "on_each_pair's_order": {"agree": 5, "disagree": 1}, "mean_difference": -0.844, "mean_absolute_difference_as_percent_of_the_mean_size": 60.3, "mean_absolute_difference_in_changes_between_members_as_percent_of_their_mean_size": 65.5}, "LAK against r²SCAN": {"on_each_member's_sign": {"agree": 4, "disagree": 0}, "on_each_pair's_order": {"agree": 4, "disagree": 2}, "mean_difference": 0.0838, "mean_absolute_difference_as_percent_of_the_mean_size": 17.3, "mean_absolute_difference_in_changes_between_members_as_percent_of_their_mean_size": 42.0}, "HSE06 against r²SCAN": {"on_each_member's_sign": {"agree": 3, "disagree": 1}, "on_each_pair's_order": {"agree": 5, "disagree": 1}, "mean_difference": -0.604, "mean_absolute_difference_as_percent_of_the_mean_size": 50.3, "mean_absolute_difference_in_changes_between_members_as_percent_of_their_mean_size": 104.9}, "r²SCAN with spin–orbit coupling against r²SCAN": {"on_each_member's_sign": {"agree": 3, "disagree": 0}, "on_each_pair's_order": {"agree": 3, "disagree": 0}, "mean_difference": 0.06, "mean_absolute_difference_as_percent_of_the_mean_size": 4.6, "mean_absolute_difference_in_changes_between_members_as_percent_of_their_mean_size": 12.1}}}, {"quantity": "the transverse magnetoresistance at 295 K, in 10 T and for a path of 10 nm, in %", "methods_and_checks": ["Plane-wave PAW DFT, on perfect crystals at zero pressure, some of which may really be disordered, or stable only at another pressure or temperature. The main method is r²SCAN. Every method takes the main one's 0 K lattice. The transport is semiclassical, and the scattering isn't calculated: all states are assumed to have equal paths. It's a mean over three axes at right angles, and has no lab check."], "members": [{"member": "CaZn2 (Imma)", "note": "In HSE06 the program warned of a possible lower state, with a gap or unpaired spins, though true metals can get that warning too. None was searched for.", "r²SCAN": 2.7, "PBEsol": 2.8, "LAK": 2.7, "HSE06": 3.0}, {"member": "SrZn2 (Imma)", "note": "In HSE06 the program warned of a possible lower state, with a gap or unpaired spins, though true metals can get that warning too. None was searched for.", "r²SCAN": 3.1, "PBEsol": 3.2, "LAK": 2.8, "HSE06": 3.0, "r²SCAN with spin–orbit coupling": 3.0}, {"member": "LaZn2 (Imma)", "note": "In HSE06 the program warned of a possible lower state, with a gap or unpaired spins, though true metals can get that warning too. None was searched for.", "r²SCAN": 2.5, "PBEsol": 2.7, "LAK": 2.3, "HSE06": 2.4, "r²SCAN with spin–orbit coupling": 2.2}, {"member": "LuZn2 (Imma)", "note": "In HSE06 the program warned of a possible lower state, with a gap or unpaired spins, though true metals can get that warning too. None was searched for.", "r²SCAN": 1.1, "PBEsol": 1.4, "LAK": 0.96, "HSE06": 1.0, "r²SCAN with spin–orbit coupling": 1.1}], "agreement": {"margin": 0.01, "all methods": {"on_each_member's_sign": {"agree": 4, "disagree": 0}, "on_each_pair's_order": {"agree": 5, "disagree": 0, "too_close_to_tell": 1}}, "PBEsol against r²SCAN": {"on_each_member's_sign": {"agree": 4, "disagree": 0}, "on_each_pair's_order": {"agree": 6, "disagree": 0}, "mean_difference": 0.175, "mean_absolute_difference_as_percent_of_the_mean_size": 7.4, "mean_absolute_difference_in_changes_between_members_as_percent_of_their_mean_size": 11.3}, "LAK against r²SCAN": {"on_each_member's_sign": {"agree": 4, "disagree": 0}, "on_each_pair's_order": {"agree": 6, "disagree": 0}, "mean_difference": -0.16, "mean_absolute_difference_as_percent_of_the_mean_size": 6.8, "mean_absolute_difference_in_changes_between_members_as_percent_of_their_mean_size": 15.5}, "HSE06 against r²SCAN": {"on_each_member's_sign": {"agree": 4, "disagree": 0}, "on_each_pair's_order": {"agree": 5, "disagree": 0, "too_close_to_tell": 1}, "mean_difference": 0.0, "mean_absolute_difference_as_percent_of_the_mean_size": 6.4, "mean_absolute_difference_in_changes_between_members_as_percent_of_their_mean_size": 19.4}, "r²SCAN with spin–orbit coupling against r²SCAN": {"on_each_member's_sign": {"agree": 3, "disagree": 0}, "on_each_pair's_order": {"agree": 3, "disagree": 0}, "mean_difference": -0.133, "mean_absolute_difference_as_percent_of_the_mean_size": 6.0, "mean_absolute_difference_in_changes_between_members_as_percent_of_their_mean_size": 15.0}}}]}